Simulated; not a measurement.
{"material": "amorphous SiO₂/largely crystalline HfO₂ with an oxide layer of 50% Ga and 50% Zr", "family": "dipole layers between amorphous silica and largely crystalline hafnia", "design": {"dopant": "Zr", "codopant": "Ga", "share": 50}, "added_cations_1e14_per_cm2": {"Ga": 3.63, "Zr": 3.63}, "method": "Learned potentials made this structure. NEP89 quenched the two films, and PET-MAD relaxed them, and then, with every mass set to 25 u, melted the middle of the stack at 5000 K, held it at 3200 K for 4.5 ps, cooled it to 1400 K in 9 ps and then to 100 K, and relaxed it. r²SCAN at 500 eV (PAW, Γ point, dipole correction) then relaxed it for up to 12 steps, towards 0.12 eV/Å. Atoms tagged 0 stayed where the potentials put them, and those tagged 2 moved as one body. The undoped stacks' and crystalline oxides' values were calculated beforehand in the DFT code, with the same PAW files. A threshold shift is the vacuum step of a blank, which is the same stack with a layer of HfO₂, less this stack's.", "check_against_measurements": "This method missed its check: for six elements, differences between mean shifts were 0.32 V off, where 0.25 was allowed and predicting no change gives 0.44. That supports a large change's direction, and not its size. The other quantities are unchecked. No measured shift was compared for Ga. No measured shift was compared for Zr.", "limits": "There is no silicon channel, gate metal or fixed charge, and the layer was put at the interface by hand. The potentials have no explicit long-range electrostatics. PET-MAD's energies favour large dipoles more than r²SCAN's do, so it probably exaggerates differences between layers. The slab's free faces can set its gap. The melt's height is fixed by an assumed volume for each oxide, which the added thickness mostly repeats.", "note": "This is one small glass. Its step scatters from glass to glass by 0.6 to 1.2 V, depending on the layer, so only the mean of many is a prediction. A state's shares are as the DFT code divides it among the atoms, and another division would give other shares.", "zero_of_the_shifts": "The blank only adds HfO₂ to HfO₂, which should shift nothing, yet its vacuum step lies 0.26 ± 0.05 V from that of the stack with no layer, for an unknown cause. So the zero of these shifts is unsure by about that much, and those from the blank were mostly more negative than the measured ones.", "threshold_shift_of_all_cells_V": {"mean": 0.006, "standard_error": 0.062, "cells": 125, "mean_from_the_stack_with_no_layer": 0.278}, "r2SCAN": {"vacuum_step_hafnia_less_silica_eV": -1.563, "slab_gap_eV": 4.252, "highest_filled_state_shares": {"O": 0.95, "Si": 0.0, "Hf": 0.03, "Zr": 0.01, "Ga": 0.0}, "lowest_empty_state_shares": {"O": 0.37, "Si": 0.01, "Hf": 0.18, "Zr": 0.43, "Ga": 0.02}, "threshold_shift_V": 0.168, "largest_force_left_eV_per_angstrom": 0.073, "dopants": {"Ga": {"effective_coordination_number": 3.98, "oxygen_bond_angstrom": 1.86, "share_of_its_oxygens_on_Si": 0.57, "share_of_its_oxygens_on_Hf": 0.36}, "Zr": {"effective_coordination_number": 5.72, "oxygen_bond_angstrom": 2.099, "share_of_its_oxygens_on_Si": 0.35, "share_of_its_oxygens_on_Hf": 0.7}}, "Si_O_Si_bridges": 40, "oxygens_on_one_Si": 16, "O_O_bonds": 0}, "structure_from_the_learned_potentials": {"cell_angstrom": [10.5, 10.5, 29.0], "elements": "O O Si O Si O O O O O Si Si O O O O O O O Si O O Si O O O O O Si O O O O Si O Si O Si O O Si O O O Si O O O Si O Si Si Si Si Si O O O O O O O O O Si Si Si Si O Si O Si O O O Hf O O O O O O O Hf Hf O O O O O Hf Hf O O O O O O Hf Hf O O Hf O Hf O O Hf Hf O Hf Hf O O Hf O Hf O O Hf O O O O O O Hf O Hf O O Hf O O O Hf O Hf Hf O O Hf Hf O O O Zr Zr O Zr Ga O Ga O Ga O Ga O Zr O O O O O O O", "tags": "1110110010000111110001001100101010111010100110110100000000110000011111112122121211122221112122111121111112211221122212222121222211221112112221121111111111111111111111", "positions_angstrom": [[3.839, 4.466, 11.727], [8.761, 2.471, 10.824], [1.243, 0.688, 9.353], [2.556, 7.418, 8.782], [0.834, 9.137, 13.623], [7.563, 10.012, 12.392], [2.048, 0.667, 7.955], [3.734, 3.728, 6.021], [1.283, 9.628, 9.873], [0.396, 8.59, 7.737], [4.088, 7.032, 8.431], [5.14, 9.681, 6.902], [4.251, 5.845, 7.344], [7.292, 8.391, 18.768], [4.922, 10.428, 11.965], [7.295, 3.48, 12.645], [0.245, 7.152, 10.038], [2.3, 5.026, 9.608], [7.866, 5.01, 7.632], [4.957, 4.532, 6.706], [5.914, 10.472, 8.104], [8.1, 0.072, 9.541], [1.022, 4.642, 8.595], [4.654, 8.32, 7.642], [9.788, 8.992, 13.181], [6.33, 8.901, 10.265], [7.579, 8.41, 7.933], [7.849, 2.363, 8.372], [0.148, 1.093, 14.79], [9.134, 9.117, 5.86], [0.792, 1.88, 13.531], [1.551, 3.405, 7.683], [6.996, 4.185, 10.023], [1.189, 8.236, 9.085], [7.694, 9.071, 14.86], [10.313, 5.735, 10.819], [5.676, 8.173, 12.747], [7.139, 3.821, 8.452], [6.737, 5.708, 13.736], [9.204, 5.132, 5.489], [6.701, 4.142, 13.989], [6.347, 9.361, 5.827], [3.873, 10.435, 6.229], [10.346, 4.529, 9.668], [6.201, 9.392, 11.795], [7.524, 7.031, 5.746], [8.824, 5.317, 11.401], [1.899, 9.769, 12.538], [2.306, 0.413, 6.371], [1.888, 1.551, 10.546], [7.704, 5.474, 6.084], [7.001, 9.549, 8.927], [0.225, 5.644, 5.877], [2.143, 3.384, 6.141], [7.676, 8.526, 6.307], [5.615, 3.677, 7.922], [6.231, 4.824, 5.677], [2.024, 1.841, 5.638], [4.614, 6.317, 9.792], [10.27, 1.266, 9.012], [0.423, 7.21, 5.421], [0.58, 5.734, 7.47], [1.295, 9.807, 5.705], [1.266, 4.502, 5.312], [0.193, 8.676, 6.146], [3.399, 5.612, 10.69], [8.015, 3.89, 11.244], [8.752, 1.56, 9.466], [9.645, 5.026, 14.751], [8.503, 9.892, 13.71], [3.507, 1.878, 13.053], [4.619, 0.701, 13.4], [9.16, 6.884, 21.853], [0.591, 2.999, 19.767], [7.41, 9.637, 23.627], [5.663, 8.348, 23.247], [9.368, 5.251, 17.807], [2.164, 4.365, 21.663], [2.348, 0.1, 17.842], [3.914, 1.954, 23.686], [4.904, 6.25, 17.563], [9.317, 2.541, 18.156], [5.222, 10.23, 17.899], [9.166, 3.106, 23.251], [0.412, 0.521, 22.153], [5.668, 4.356, 21.666], [0.416, 1.955, 23.68], [1.544, 7.7, 13.854], [0.374, 0.198, 19.848], [7.082, 1.008, 16.59], [9.161, 8.349, 23.246], [9.061, 9.37, 19.525], [3.907, 9.639, 23.621], [7.411, 7.197, 23.674], [7.559, 3.211, 19.868], [3.88, 9.996, 14.28], [3.6, 0.392, 20.054], [5.451, 8.646, 16.051], [7.412, 5.766, 22.147], [7.615, 1.633, 18.472], [7.656, 0.38, 20.017], [5.819, 2.709, 18.092], [5.443, 7.198, 19.215], [1.064, 6.454, 16.108], [0.672, 1.547, 18.174], [3.909, 7.199, 23.673], [3.912, 4.394, 23.619], [2.333, 4.147, 19.578], [0.5, 6.466, 18.029], [0.407, 9.64, 23.618], [3.91, 5.768, 22.147], [0.822, 5.695, 14.131], [6.927, 5.81, 19.888], [7.416, 1.952, 23.688], [3.912, 0.521, 22.159], [0.414, 4.395, 23.614], [3.237, 6.365, 16.355], [5.666, 9.607, 21.668], [2.162, 6.887, 21.849], [5.666, 3.103, 23.254], [2.165, 1.635, 21.865], [4.185, 1.463, 16.287], [5.662, 6.881, 21.857], [0.317, 8.23, 18.976], [2.159, 9.611, 21.663], [9.164, 4.36, 21.664], [2.165, 3.106, 23.249], [5.665, 1.632, 21.872], [3.833, 9.861, 16.366], [8.911, 10.337, 17.833], [9.162, 1.635, 21.867], [7.413, 0.518, 22.16], [0.417, 5.536, 19.946], [3.031, 6.949, 11.598], [4.177, 5.571, 20.033], [2.161, 8.351, 23.242], [2.861, 8.182, 16.887], [5.741, 4.138, 19.638], [0.411, 5.77, 22.141], [7.416, 4.393, 23.622], [9.156, 9.61, 21.667], [9.404, 4.062, 19.552], [2.289, 9.409, 19.55], [0.412, 7.199, 23.669], [0.722, 5.543, 12.14], [0.885, 10.099, 14.927], [3.513, 8.159, 13.004], [4.048, 1.548, 18.436], [7.325, 3.69, 15.472], [6.344, 7.374, 14.678], [1.896, 1.176, 12.286], [2.518, 4.723, 14.571], [3.63, 3.818, 13.398], [4.162, 6.984, 14.554], [5.859, 2.133, 15.7], [2.339, 2.692, 18.088], [8.462, 5.154, 16.099], [4.023, 3.05, 19.905], [7.032, 9.497, 16.977], [5.17, 3.671, 14.399], [2.272, 5.495, 18.072], [9.096, 0.747, 14.352], [7.514, 6.713, 16.15], [3.77, 8.165, 19.596], [0.351, 1.746, 16.218], [5.952, 1.178, 14.099]]}, "structure_after_r2SCAN": {"cell_angstrom": [10.5, 10.5, 29.0], "elements": "O O Si O Si O O O O O Si Si O O O O O O O Si O O Si O O O O O Si O O O O Si O Si O Si O O Si O O O Si O O O Si O Si Si Si Si Si O O O O O O O O O Si Si Si Si O Si O Si O O O Hf O O O O O O O Hf Hf O O O O O Hf Hf O O O O O O Hf Hf O O Hf O Hf O O Hf Hf O Hf Hf O O Hf O Hf O O Hf O O O O O O Hf O Hf O O Hf O O O Hf O Hf Hf O O Hf Hf O O O Zr Zr O Zr Ga O Ga O Ga O Ga O Zr O O O O O O O", "tags": "1110110010000111110001001100101010111010100110110100000000110000011111112122121211122221112122111121111112211221122212222121222211221112112221121111111111111111111111", "positions_angstrom": [[3.828, 4.532, 11.723], [8.756, 2.48, 10.823], [1.224, 0.688, 9.328], [2.556, 7.418, 8.782], [0.74, 9.259, 13.535], [7.468, 10.119, 12.312], [2.048, 0.667, 7.955], [3.734, 3.728, 6.021], [1.285, 9.635, 9.865], [0.396, 8.59, 7.737], [4.088, 7.032, 8.431], [5.14, 9.681, 6.902], [4.251, 5.845, 7.344], [7.222, 8.707, 18.613], [4.83, 10.505, 11.855], [7.288, 3.57, 12.626], [0.236, 7.163, 10.018], [2.292, 5.039, 9.6], [7.866, 5.01, 7.632], [4.957, 4.532, 6.706], [5.914, 10.472, 8.104], [8.081, 0.074, 9.564], [1.022, 4.642, 8.595], [4.654, 8.32, 7.642], [9.693, 9.106, 13.102], [6.278, 8.905, 10.235], [7.579, 8.41, 7.933], [7.849, 2.363, 8.372], [0.048, 1.241, 14.662], [9.134, 9.117, 5.86], [0.706, 2.014, 13.407], [1.551, 3.405, 7.683], [7.008, 4.206, 10.012], [1.189, 8.236, 9.085], [7.612, 9.221, 14.795], [10.319, 5.744, 10.787], [5.582, 8.291, 12.709], [7.139, 3.821, 8.452], [6.601, 5.866, 13.606], [9.204, 5.132, 5.489], [6.668, 4.311, 13.909], [6.347, 9.361, 5.827], [3.873, 10.435, 6.229], [10.34, 4.521, 9.656], [6.118, 9.47, 11.73], [7.524, 7.031, 5.746], [8.842, 5.337, 11.387], [1.816, 9.888, 12.465], [2.306, 0.413, 6.371], [1.865, 1.61, 10.471], [7.704, 5.474, 6.084], [7.001, 9.549, 8.927], [0.225, 5.644, 5.877], [2.143, 3.384, 6.141], [7.676, 8.526, 6.307], [5.615, 3.677, 7.922], [6.231, 4.824, 5.677], [2.024, 1.841, 5.638], [4.618, 6.33, 9.792], [10.243, 1.243, 8.99], [0.423, 7.21, 5.421], [0.58, 5.734, 7.47], [1.295, 9.807, 5.705], [1.266, 4.502, 5.312], [0.193, 8.676, 6.146], [3.381, 5.655, 10.674], [8.028, 3.916, 11.226], [8.739, 1.559, 9.469], [9.62, 5.174, 14.628], [8.413, 10.016, 13.622], [3.438, 1.976, 12.969], [4.536, 0.787, 13.289], [9.045, 7.245, 21.672], [0.475, 3.319, 19.622], [7.295, 9.998, 23.446], [5.548, 8.709, 23.066], [9.323, 5.56, 17.653], [2.05, 4.725, 21.482], [2.237, 0.381, 17.684], [3.799, 2.315, 23.504], [4.85, 6.451, 17.488], [9.224, 2.884, 17.974], [5.113, 10.516, 17.754], [9.052, 3.467, 23.07], [0.297, 0.881, 21.971], [5.553, 4.717, 21.485], [0.301, 2.315, 23.499], [1.451, 7.82, 13.736], [0.266, 0.538, 19.688], [6.982, 1.289, 16.433], [9.046, 8.71, 23.064], [8.963, 9.709, 19.363], [3.792, 10.0, 23.44], [7.296, 7.558, 23.492], [7.438, 3.566, 19.658], [3.782, 10.113, 14.182], [3.475, 0.734, 19.877], [5.361, 8.846, 15.985], [7.297, 6.126, 21.966], [7.52, 1.978, 18.289], [7.559, 0.739, 19.841], [5.695, 3.014, 17.898], [5.351, 7.532, 19.094], [1.007, 6.654, 15.98], [0.557, 1.853, 18.016], [3.794, 7.56, 23.492], [3.797, 4.755, 23.438], [2.225, 4.431, 19.431], [0.422, 6.79, 17.886], [0.293, 10.001, 23.436], [3.796, 6.128, 21.966], [0.82, 5.796, 14.058], [6.833, 6.157, 19.744], [7.301, 2.313, 23.507], [3.798, 0.881, 21.978], [0.299, 4.756, 23.433], [3.172, 6.596, 16.299], [5.551, 9.968, 21.487], [2.048, 7.248, 21.668], [5.552, 3.464, 23.072], [2.05, 1.996, 21.684], [4.035, 1.674, 16.114], [5.547, 7.242, 21.676], [0.218, 8.569, 18.816], [2.045, 9.971, 21.482], [9.049, 4.72, 21.482], [2.05, 3.467, 23.068], [5.55, 1.992, 21.69], [3.726, 10.074, 16.263], [8.81, 10.676, 17.682], [9.048, 1.996, 21.686], [7.299, 0.879, 21.979], [0.3, 5.879, 19.79], [2.995, 7.016, 11.541], [4.065, 5.919, 19.887], [2.046, 8.712, 23.061], [2.752, 8.406, 16.82], [5.621, 4.491, 19.427], [0.296, 6.13, 21.96], [7.302, 4.754, 23.44], [9.041, 9.971, 21.485], [9.3, 4.394, 19.388], [2.172, 9.72, 19.394], [0.298, 7.56, 23.488], [0.764, 5.553, 12.078], [0.78, 10.242, 14.828], [3.424, 8.277, 12.913], [3.928, 1.856, 18.255], [7.302, 3.908, 15.381], [6.244, 7.509, 14.636], [1.828, 1.283, 12.209], [2.482, 4.8, 14.549], [3.562, 3.886, 13.373], [4.068, 7.137, 14.494], [5.712, 2.305, 15.53], [2.22, 2.992, 17.918], [8.434, 5.331, 15.962], [3.933, 3.379, 19.72], [6.922, 9.804, 16.84], [5.147, 3.774, 14.324], [2.174, 5.787, 17.973], [9.003, 0.886, 14.223], [7.43, 6.84, 16.042], [3.675, 8.506, 19.459], [0.238, 1.948, 16.064], [5.865, 1.252, 13.99]]}, "run_times": ["melt and quench of 2 cells with the learned potential PET-MAD, 64 runs (166 atoms): 2,154 to 4,766 s each on 4 vCPUs (AMD EPYC, Intel Xeon).", "r²SCAN relaxation, 128 runs (166 atoms): 99 to 749 s each on 16 vCPUs (AMD EPYC, Intel Xeon).", "HSE06 single point, 4 runs (166 atoms): 464 to 892 s each on 16 vCPUs (AMD EPYC, Intel Xeon)."]}